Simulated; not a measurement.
{"formula": "C20H28MgNa2O26", "space_group": "C2/m", "property": "refractive index and optical absorption", "method": {"name": "r²SCAN+rVV10 by independent particles, moved to HSE06's gap, without excitons, local fields, phonons or spin–orbit coupling", "program": "dft", "known_error": "In our tests on 54 crystals with direct gaps over 1.2 eV, it missed the refractive index measured below the gap by 3% on average, while Abbe numbers were about a quarter too high, and absorption near the edge was often only half the measured."}, "notes": ["Local fields would lower the index and the absorption most for light polarised perpendicular to its chains.", "The onsets share the error of HSE06's gap. In our tests on 150 semiconductors to which it gave 1 to 4 eV, HSE06 missed the measured gap by 0.3 eV on average, and was up to about 1 eV too narrow in ionic ones.", "Coordinates of k are in the reciprocal axes of the conventional cell.", "The remaining notes are on the crystal's structure and ground state.", "The gap in r²SCAN+rVV10 is typically 20 to 30% too narrow, by our tests."], "values": {"refractive_index_at_long_wavelengths": 1.68, "electronic_permittivity": 2.83, "refractive_index_at_589_nm": 1.73, "refractive_index_at_589_nm_by_polarisation": {"at 22° from a": 1.47, "at 34° from c": 1.83, "along b": 1.85}, "birefringence_at_long_wavelengths": 0.334, "birefringence_at_589_nm": 0.375, "abbe_number": 19, "onset_of_direct_absorption_at_1_per_μm_eV": 3.9, "onset_above_band_gap_eV": 0.33, "onset_of_direct_absorption_at_10_per_μm_eV": 4.04, "direct_absorption_at_589_nm_per_μm": 0, "efficiency_of_an_ideal_solar_cell_0.5_μm_thick_by_direct_absorption_percent": 0.1}, "structure": {"cell": {"a": 7.003, "b": 20.217, "c": 10.226, "beta": 101.97}, "sites": [["Na", "4i", 0.3164, 0, 0.3266], ["Mg", "2a", 0, 0, 0], ["H", "4h", 0, 0.1259, 0.5], ["H", "4h", 0, 0.3666, 0.5], ["H", "8j", 0.0838, 0.3726, 0.0631], ["H", "8j", 0.0876, 0.1297, 0.0602], ["H", "8j", 0.1037, 0.039, 0.776], ["H", "8j", 0.1299, 0.4612, 0.9394], ["H", "8j", 0.2245, 0.4617, 0.3993], ["H", "8j", 0.2175, 0.2485, 0.1581], ["C", "4h", 0, 0.1793, 0.5], ["C", "4h", 0, 0.3131, 0.5], ["C", "8j", 0.1009, 0.2112, 0.6141], ["C", "8j", 0.1006, 0.2811, 0.6142], ["C", "8j", 0.2002, 0.1645, 0.7233], ["C", "8j", 0.1987, 0.3287, 0.7217], ["O", "4g", 0, 0.1003, 0], ["O", "4g", 0, 0.4023, 0], ["O", "4i", 0.0382, 0, 0.803], ["O", "4i", 0.2989, 0, 0.0848], ["O", "4i", 0.3278, 0, 0.5625], ["O", "8j", 0.1964, 0.1043, 0.6987], ["O", "8j", 0.1973, 0.3881, 0.6984], ["O", "8j", 0.2158, 0.1942, 0.1618], ["O", "8j", 0.2159, 0.6879, 0.1635]], "relaxed_in": "r²SCAN+rVV10", "starting_structure": "a measured one from the Crystallography Open Database"}, "ground_state": {"method": "r²SCAN+rVV10", "program": "dft", "energy_above_hull_meV_per_atom": 88, "magnetic_order": "none"}, "notes_on_the_results": {"notes": ["Every transition is moved up by 0.69 eV, which makes the least direct gap 3.57 eV, as in HSE06. That is also its band gap.", "The transition across r²SCAN+rVV10's least direct gap, at the zone-boundary point k = (0, 0, 0.5), is forbidden or nearly so: its Kane energy 2|p|²/m is under 0.01 eV. The first transition at that point whose mean Kane energy is 1 eV or more lies 0.51 eV higher.", "Direct absorption that is under 1 per μm, but can still matter in a thick piece, begins at the least direct gap of 3.57 eV.", "Some polarisation reaches 1 per μm at 3.85 eV, and at 4.36 eV all of them do, a spread of 0.51 eV. The first polarisation lies at 29° from c and the last at 27° from a, 80° apart. In between, the strongest absorption falls back to 1.8 per μm, at 3.98 eV.", "Up to 11 eV, the mean ε₂, smoothed by 0.1 eV, has 7 peaks, of which the lowest in energy and the most prominent are 1.6 at 4.1 eV, 4.2 at 4.7 eV, 2.0 at 5.7 eV and 2.7 at 8.1 eV.", "The remaining notes are on the crystal's structure and ground state.", "Its volume ends 6% smaller than in the measured structure from which it began. The calculation leaves out thermal and zero-point expansion."]}, "run_times": {"this_property": ["HSE06 single point with band energies (77 atoms, 20 k-points, bands at 3 k-points): 50 s on 32 vCPUs (AMD EPYC).", "r²SCAN+rVV10 single point with independent-particle optics (77 atoms, 24 k-points, 323 bands, k·p interpolation between the k-points): 81 s on 16 vCPUs (AMD EPYC).", "r²SCAN+rVV10 single point with independent-particle optics (77 atoms, 24 k-points, 1 k-point for the optics, 105 empty bands): 49 s on 16 vCPUs (AMD EPYC).", "Together these used 61 vCPU-minutes."]}}